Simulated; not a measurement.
{"formula": "MnGaAlSe4", "space_group": "I-4", "property": "magnetocrystalline anisotropy and orbital moments", "method": {"name": "r²SCAN with spin–orbit coupling, in the projected form, by second variation", "program": "dft", "known_error": "On insulators with first-row d³ or high-spin d⁵ ions in our tests, it missed the measured anisotropy by up to 0.35 meV per magnetic atom. On eight of those in the DFT code, second variation missed by up to 0.13 meV, which was half of that crystal's measured value, and gave the wrong sign for one with a tiny anisotropy. r²SCAN has no unique form for spins that can tilt. On 60 random magnets with small cells, in the DFT code but with older PAW data and coarser k-meshes, the spin–orbit part in its multicollinear form, which we trust less, differed from the projected form's by a median of 21%, and had the other sign for 6. In the projected form, second variation came within 10% of self-consistent runs for 56 of the 58 of those that had both."}, "notes": ["These values belong to the calculated collinear order, which may well not be the real one, and another order would have others.", "In the calculated order, spins are opposed in half of the Mn–Mn pairs at 5.67 Å and in half at 6.70 Å. The real crystal's pattern can be another.", "The anisotropy is for 0 K, and includes the dipolar energy. We haven't tested the orbital moments against measurements.", "The remaining notes are on the crystal's structure and ground state.", "Without a U, the gap in r²SCAN+rVV10 of a compound with moments on an open d shell can be several times too narrow.", "r²SCAN+rVV10 can choose the wrong magnetic order, or give one to a crystal that really has none."], "values": {"anisotropy_constant_MJ_per_m3": 0.07, "anisotropy_energy_meV_per_magnetic_atom": 0.075, "easy_axis": "[0.03 0.21 1]", "hard_axis": "[−0.18 1 −0.06]", "direction_is_clear_of_the_known_error": false, "orbital_moments_μB": {"spins along [0.03 0.21 1]": {"Mn": 0.013}, "spins along [1 0.18 −0.02]": {"Mn": 0.011}}}, "structure": {"cell": {"a": 5.668, "c": 10.735}, "sites": [["Mn", "2a", 0, 0, 0], ["Ga", "2b", 0, 0, 0.5], ["Al", "2c", 0, 0.5, 0.25], ["Se", "8g", 0.2343, 0.2471, 0.6352]], "relaxed_in": "r²SCAN+rVV10", "starting_structure": "a calculated one from the Open Quantum Materials Database"}, "ground_state": {"method": "r²SCAN+rVV10", "program": "dft", "energy_above_hull_meV_per_atom": 0, "magnetic_order": "antiferromagnetic"}, "notes_on_the_results": {"notes": ["Spin–orbit coupling is added to the collinear state by second variation. In r²SCAN the spin moments within atomic spheres are Mn ±4.29 μB. Without spin–orbit coupling, and on a rough k-mesh, the gap is about 2.3 eV.", "The easiest direction comes out as [0.03 0.21 1]. Spins along [1 0.18 −0.02] cost 0.075 meV per magnetic atom more, and along [−0.18 1 −0.06], the hardest, 0.112. The barrier between the first two is K = 0.070 MJ/m³. In our tests on insulators semilocal functionals have missed by as much as this K, so which direction is easiest is in some doubt. The order has less symmetry than the crystal, and this is for the domain whose spins are reversed by the shortest step along b and kept by that along a.", "In meV per magnetic atom, the energy along [1 0.18 −0.02] less that along [0.03 0.21 1] is made of +0.086 from spin–orbit coupling in second variation and −0.011 from the dipolar fields between the atoms (without a sample's shape). Half the change in each element's spin–orbit energy is Mn +0.050, Ga +0.003, Al +0.000, Se +0.033. That splits what two elements cause together equally between them, and would add up to the first part if second order were exact.", "Orbital moments are means over a site's atoms, projected on orthogonalised (Löwdin) atomic orbitals, in second variation, and positive where parallel to the atom's spin.", "The dipolar part is summed over the spin density of the run without spin–orbit coupling. It leaves out each atom's field on itself, taking an atom to be all the points that lie nearest to it. With touching spheres as the atoms, it would be −0.010 meV per magnetic atom, in place of −0.011.", "In its projected form, r²SCAN sees the spin density only along the direction that is being tested, so a tilt of the spins away from that direction has no exchange field.", "The finest k-mesh has 256 points, with a smearing of 0.05 eV. The directions are compared by their free energies at that smearing. The PAW data and the cutoff, of 528 eV, are the defaults of the DFT code."]}, "run_times": {"this_property": ["r²SCAN single point (14 atoms, 32 k-points, spin-polarised): 37 s on 4 vCPUs (Intel Xeon).", "NumPy and SciPy, dipolar sum over the spin density: 11 s on 4 vCPUs (Intel Xeon).", "r²SCAN single point with force-theorem magnetic anisotropy, continued from the converged state, 2 runs (14 atoms, 32 k-points, spin-polarised): 62 s and 7.3 min (256-point k-mesh for the non-self-consistent bands) on 4 vCPUs (Intel Xeon).", "Together these used 36 vCPU-minutes."]}}